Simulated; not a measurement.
{"formula": "RbLuGeS3", "space_group": "P2_1/m", "property": "effective masses", "method": {"name": "r²SCAN+rVV10 without spin–orbit coupling or phonons, as the bare bands' conductivity masses, averaged over each edge's carriers at 300 K", "program": "The DFT code and BoltzTraP2 26.3.1", "known_error": "In our tests against HSE06 with spin–orbit coupling, r²SCAN's mean masses were 8% off for the electrons of 12 semiconductors and 13% off for the holes of nine, which were mostly too light."}, "notes": ["A carrier's mass is the harmonic mean over directions.", "The distance to the next band is the least at one k-point, among the states within 0.1 eV of the edge.", "Values are capped at 50 mₑ. A heavier mass is only rough, and the interpolation's noise can make it far too light.", "Coordinates of k are in the reciprocal axes of the conventional cell.", "The remaining notes are on the crystal's structure and ground state.", "The gap in r²SCAN+rVV10 is typically 20 to 30% too narrow, by our tests."], "structure": {"cell": {"a": 8.377, "b": 3.825, "c": 10.669, "beta": 110.69}, "sites": [["Rb", "2e", 0.2315, 0.25, 0.275], ["Lu", "2e", 0.6325, 0.25, 0.1536], ["Ge", "2e", 0.1331, 0.25, 0.5605], ["S", "2e", 0.1232, 0.25, 0.7739], ["S", "2e", 0.6007, 0.25, 0.8991], ["S", "2e", 0.6679, 0.25, 0.4161]], "relaxed_in": "r²SCAN+rVV10", "starting_structure": "a calculated one from the Open Quantum Materials Database"}, "values": {"electron_mass_mₑ": 0.51, "electron_masses_by_direction_mₑ": {"along b": 0.18, "at 19° from [10−1]": 5.2, "at 4° from [101]": 14}, "electron_density_of_states_mass_mₑ": 1.9, "effective_density_of_conduction_states_at_300_K_per_cm3": 6.6e+19, "conduction_bottom_at": "Γ", "distance_to_the_next_conduction_band_eV": 0.8, "hole_mass_mₑ": 0.99, "hole_masses_by_direction_mₑ": {"along b": 0.42, "along [101]": 1.5, "at 15° from [10−1]": "over 50"}, "hole_density_of_states_mass_mₑ": 3.8, "effective_density_of_valence_states_at_300_K_per_cm3": 1.9e+20, "valence_top_at": "near k = (0.32, 0.1, −0.33)", "distance_to_the_next_valence_band_eV": 0.74}, "ground_state": {"method": "r²SCAN+rVV10", "program": "dft", "energy_above_hull_meV_per_atom": 24, "magnetic_order": "none"}, "notes_on_the_results": {"notes": ["Holes, whose edge lies at a point near k = (0.32, 0.1, −0.33): 0.42 mₑ along b, 1.47 along [101] and 270 at 15° from [10−1], with a harmonic mean of 0.99. Their density-of-states mass, with all bands and valleys, is 3.84 mₑ. At the edge's own wavevector, the next band lies 1.11 eV lower. Among the states within 0.1 eV of the edge, that vertical distance falls to about 0.74 eV."]}, "run_times": {"this_property": ["r²SCAN+rVV10 single point with band energies, 6 runs (12 atoms, 36 k-points): from 8 s (bands at 50 k-points) to 37 s (bands at 253 k-points) on 16 vCPUs, summing to 2.0 min.", "r²SCAN+rVV10 single point with band energies (12 atoms, 36 k-points, bands at 1 k-point): 11 s on 4 vCPUs (Intel Xeon).", "BoltzTraP2, band interpolation and Boltzmann transport (12 atoms, 2 bands, 712 irreducible k-points): 18 s on 4 vCPUs (AMD EPYC).", "Together these used 33 vCPU-minutes."]}}